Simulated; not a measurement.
{"formula": "Gd3WO6(BO3)", "space_group": "P6_3", "property": "lattice thermal conductivity", "of": {"temperature_K": 300}, "method": {"name": "the phonons' Boltzmann equation with three-phonon, four-phonon and isotope scattering but none by spins, and wave-like tunnelling between branches, on forces from r²SCAN", "program": "The DFT code, phono3py 4.13 and FourPhonon 1.3, with our own scripts for the force constants", "known_error": "In our test of r²SCAN near 300 K on 44 crystals that are bonded in three dimensions, it lay typically 13% above single crystals' measured values and 50% above polycrystals', and one in ten was off by a factor of 2. None of those was a metal or a magnet, or held hydrogen."}, "notes": ["The crystal is taken as perfectly ordered, and any mixing of its elements on one kind of site, as in a solid solution, would usually lower the conductivity, and greatly if their masses differ widely.", "The conductivity is a mean over directions, for the perfect lattice as it is at 0 K, whether or not that survives to this temperature.", "The force constants were fitted to the forces in 50 randomly displaced supercells, with Born charges found by perturbation theory with PBEsol+U, on the crystal as relaxed in that, with a U of 6.2 eV on W.", "The strongest bonds set the cubic forces' share, which says little of a loosely held atom.", "The carriers' medians are weighted by the heat that each mode carries, and that of the free path needn't be the product of the other two. These medians follow whichever modes still carry the heat, so more scattering can raise them.", "Branches are counted from the lowest at each wavevector.", "The phonons' mesh has 225 wavevectors, and a listed mode's share of the heat is that of all its equivalent wavevectors together. The modes nearest Γ also stand for the longer waves that the mesh misses, so their shares, and those of the lowest frequencies, depend on the mesh.", "Tunnelling between branches is in the conductivity, and is left out of the shares of the heat and of the medians.", "An element's sites are numbered in the order in which the structure lists them.", "The heat capacity and the diffusivity too are the vibrations' alone.", "Wavevectors q are in the reciprocal axes of the conventional cell.", "The values leave out spin–orbit coupling.", "The remaining notes are on the crystal's structure and ground state.", "In a wide-gap oxide of Ti, V, Nb, Ta, Mo or W, the gap in r²SCAN is typically 0 to 15% below the measured edge of absorption, by our tests.", "r²SCAN can choose the wrong magnetic order, or give one to a crystal that really has none."], "caution": "The crystal's structure or ground state is in some doubt; see the notes after the results.", "structure": {"cell": {"a": 8.555, "c": 5.414}, "sites": [["Gd", "6c", 0.083, 0.3583, 0], ["W", "2b", "1/3", "2/3", 0.4585], ["B", "2a", 0, 0, 0.3376], ["O", "6c", 0.0507, 0.1793, 0.3465], ["O", "6c", 0.1353, 0.619, 0.2282], ["O", "6c", 0.1988, 0.7312, 0.6648]], "relaxed_in": "r²SCAN", "starting_structure": "a calculated one from the Materials Project"}, "values": {"conductivity_W_per_m_K": 2.7, "conductivity_by_axis_W_per_m_K": {"a": 2.4, "b": 2.4, "c": 3.3}, "isotopically_pure_conductivity_W_per_m_K": 2.7, "conductivity_in_100_nm_grains_W_per_m_K": 2.0, "conductivity_by_axis_within_one_100_nm_grain_W_per_m_K": {"a": 1.8, "b": 1.8, "c": 2.4}, "frequency_below_which_heat_is_carried_in_100_nm_grains_cm-1": {"50%": 55, "90%": 193}, "percent_of_heat_by_the_lowest_three_branches_in_100_nm_grains": 70, "lattice_thermal_diffusivity_mm2_per_s": 1.1, "isochoric_heat_capacity_MJ_per_m3_K": 2.47, "heat_carriers": {"median_free_path_nm": 27, "median_speed_km_per_s": 2.5, "median_lifetime_ps": 8.7, "percent_of_heat_capacity_that_carries_half_the_heat": 0.63}, "frequency_below_which_heat_is_carried_cm-1": {"50%": 46, "90%": 131}, "percent_of_heat_by_frequency_cm-1": {"0 to 50": 56, "50 to 100": 29, "100 to 150": 6, "150 to 200": 2, "200 to 250": 1, "250 to 300": 1, "over 300": 4}, "percent_of_heat_by_branch": {"1": 23, "2": 34, "3": 21, "4": 2, "5": 2, "6": 2, "7 to 84": 16}, "modes_that_carry_the_most_heat": [{"branch": 2, "at": "q = (1/5, 0, 1/9)", "equivalent_wavevectors": 12, "frequency_cm-1": 33, "speed_km_per_s": 2.7, "lifetime_ps": 34, "percent_of_heat": 11.2}, {"branch": 1, "at": "q = (1/5, 0, 1/9)", "equivalent_wavevectors": 12, "frequency_cm-1": 31, "speed_km_per_s": 2.7, "lifetime_ps": 19, "percent_of_heat": 5.9}, {"branch": 3, "at": "q = (0, 0, 1/9)", "equivalent_wavevectors": 2, "frequency_cm-1": 37, "speed_km_per_s": 5.3, "lifetime_ps": 28, "percent_of_heat": 5.7}, {"branch": 3, "at": "q = (1/5, 0, 1/9)", "equivalent_wavevectors": 12, "frequency_cm-1": 57, "speed_km_per_s": 4.4, "lifetime_ps": 6.3, "percent_of_heat": 5.5}, {"branch": 3, "at": "q = (1/5, 0, 0)", "equivalent_wavevectors": 6, "frequency_cm-1": 46, "speed_km_per_s": 4.7, "lifetime_ps": 8.7, "percent_of_heat": 5.4}, {"branch": 2, "at": "q = (1/5, 0, 0)", "equivalent_wavevectors": 6, "frequency_cm-1": 25, "speed_km_per_s": 2.8, "lifetime_ps": 25, "percent_of_heat": 5.3}, {"branch": 1, "at": "q = (1/5, 0, 0)", "equivalent_wavevectors": 6, "frequency_cm-1": 25, "speed_km_per_s": 2.7, "lifetime_ps": 23, "percent_of_heat": 4.6}, {"branch": 2, "at": "q = (1/5, 0, 2/9)", "equivalent_wavevectors": 12, "frequency_cm-1": 46, "speed_km_per_s": 2.5, "lifetime_ps": 13, "percent_of_heat": 3.0}], "heat_capacity_weighted_anharmonic_linewidth_percent_of_frequency": 2.6, "cubic_forces_at_classical_thermal_displacements_percent_of_harmonic": 14, "four_phonon_percent_of_heat_carrying_phonons_scattering": 5, "tunnelling_percent_of_conductivity": 16}, "ground_state": {"method": "r²SCAN", "program": "dft", "energy_above_hull_meV_per_atom": 0, "magnetic_order": "ferrimagnetic", "kind_of_order_is_decided_in_this_method": false}, "notes_on_the_results": {"notes": ["The forces are those of the ferrimagnetic state that was calculated, at 0 K. Its spins then have less symmetry than the crystal, so the fit averages the force constants over their domains, and misses the harmonic forces by 0.1%. Heat that the spins carry is left out, and so is their scattering of phonons. That scattering would lower the lattice's part, above all where the spins are disordered. In our test at 300 K, MnF₂, MnO and MnTe, and NiO and Fe₂O₃ with a U, came out at 0.7 to 1.4 times their measured conductivities, but Cr₂O₃ at 3.4 times.", "The conductivity would be 5% higher without four-phonon scattering, and unchanged in the relaxation-time approximation.", "Our own correction for the longest sound waves, which phono3py's mesh samples poorly, gives 15% of the conductivity.", "The grains' walls are taken to scatter every phonon. The conductivity in grains includes 0.42 W/(m K) of tunnelling, which was calculated again with the walls' scattering added to the modes' widths. The values by axis within one grain include tunnelling.", "Tunnelling isn't calculated again for the mean values without four-phonon scattering and with one isotope of each element, but is held at 0.42 W/(m K).", "By the fitted force constants, the lowest optical mode at Γ is 90 cm⁻¹, moving the atoms mostly perpendicular to c, with 78% of its kinetic energy on Gd and 21% on O (17% on O3); and the lowest mode of the waves that double the cell, at M, is 57 cm⁻¹, with 62% of its kinetic energy on Gd, 20% on O and 16% on W. A mode can be low because its atoms are heavy, so these shares needn't show which atom is held most loosely.", "A separate calculation of its harmonic spectrum, by frozen waves, found no imaginary mode at its own wavevectors.", "The remaining notes are on the crystal's structure and ground state.", "The magnetic order is undecided, since the lowest states are too close to rank with confidence.", "The gap depends on the order: in r²SCAN and on the same k-points, another state, with opposed spins and no net moment, has a gap that is 0.07 eV wider."]}, "run_times": {"this_property": ["Drawing of randomly displaced supercells: 3 s on 4 vCPUs (AMD EPYC).", "r²SCAN single point, 54 runs (spin-polarised): from 23 s (112 atoms, 2 k-points) to 2.6 min (140 atoms, 2×2×2 k-mesh) on 16 vCPUs, summing to 51 min.", "PBEsol+U single point (28 atoms, 45 k-points, spin-polarised): 52 s on 4 vCPUs (AMD EPYC).", "PBEsol+U single point (28 atoms, 120 k-points, spin-polarised): 33 s on 16 vCPUs (AMD EPYC).", "PBEsol+U relaxation (28 atoms, 45 k-points, spin-polarised, 7 steps): 40 s on 16 vCPUs (AMD EPYC).", "PBEsol+U single point with band energies, 2 runs (28 atoms, 120 k-points, spin-polarised): 45 s (bands at 21 k-points) and 77 s (bands at 86 k-points) on 16 vCPUs (AMD EPYC).", "PBEsol+U DFPT permittivity and Born charges with their ground state (28 atoms, 32 k-points, further k-points of its own for the field's response, spin-polarised): 99 s on 16 vCPUs (AMD EPYC).", "phono3py and FourPhonon, phonon Boltzmann transport with three-phonon scattering and randomly sampled four-phonon processes, after a fit of force constants to given forces (28 atoms, 225 three-phonon q-points): 5.2 min on 16 vCPUs (AMD EPYC).", "Together these used 16 vCPU-hours."]}}